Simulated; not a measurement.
{"reaction": "[Fe(C₃H₄N₂)(H₂O)₅]³⁺ + C₃H₄N₂ ⇌ [Fe(C₃H₄N₂)₂(H₂O)₄]³⁺ + H₂O", "what": "Binding of C₃H₄N₂, to give Fe(III) with 2 × imidazole, at a net charge of +3", "ligand": {"name": "imidazole", "as_a_neutral_molecule": "C₃H₄N₂", "SMILES_without_its_movable_protons,_and_with_its_donors_numbered": "c1c[n-:1]c[n:2]1"}, "about": "An equilibrium in water at 25 °C and infinite dilution, of the sort that decides what wet etches, cleans and polishes dissolve and keep in solution. A complex here has one central atom, and is given in its lowest form found, with whatever number of bound waters that has. Ions and ligands are crossed to fill series, so many of these species would really precipitate, polymerise or react further, or form too slowly to be seen, and none of that is considered.", "series": ["Binding of C₃H₄N₂, to give M(III) with 2 × imidazole, at a net charge of +3", "Binding of L, with a charge of 0, to give Fe(III) with 2 × L, at a net charge of +3", "Binding of C₃H₄N₂, to give Fe(III) with n × imidazole, at a net charge of +3"], "method": {"solvent": "There are two models of the water, both inside a continuum. The fuller one gives each solute 12 explicit outer waters, beyond any that are bound to its centre. The other has no outer waters. The continuum has no hydrogen bonds, and hydrates small or highly charged ions too weakly, so without outer waters a reaction that neutralises charge is often too favourable by many powers of ten.", "structures": "The learned potential OrbMol-v2, with a cheap continuum and corrections from DFT, searched the number of bound waters, the donors, the protons' places, the shape and the conformation. The lowest forms were then relaxed in B3LYP-D4 by PySCF, in C-PCM water with SMD's radii, with def2-SVP on H to F, def2-TZVP on heavier atoms (less the main groups' f functions), and diffuse functions on N, chalcogens and halogens. They were ranked by their free energy in ωB97M-V, the main method, less 8 kJ/mol for each bound water, which is our estimate of its gain from outer waters. The lowest was given outer waters, as were any close second and any likely form with one or two more bound waters, which may last only among outer ones. The lowest of those was then taken, by that method and the potential's vibrations, or by DFT's own where those were in doubt. It's used in every method. The model with no outer waters uses the form from which that cluster was begun, which needn't be its own lowest. Except under its clusters, a species is described below as it is with no outer waters.", "outer_waters": "The learned potential searched about 250 arrangements of the outer waters on that form, and B3LYP-D4 relaxed the whole of the likeliest cluster in which the solute keeps its protons and ligands. Its vibrations are from one-sided differences of DFT's forces, less the potential's estimate of their anharmonic error. A solute X has the chemical potential of X(H₂O)₁₂, less that of (H₂O)₁₂ at a twelfth of the liquid's concentration. One minimum so stands for the liquid's many arrangements. Bound waters may come off as it relaxes, which leaves more than 12 outer ones, and those further ones are subtracted at water's own chemical potential. The solute's conformation isn't searched again among the waters, so it may keep an inner hydrogen bond that they would really open. A free ligand, or an ion with only water's ligands, usually has the mean of two or three independent searches. Any CCSD(T) value with outer waters is ωB97M-V's, plus what CCSD(T) changes in the reaction without them, in which each proton is for this counted as H₃O⁺ less H₂O. There is none if a species has another form among the waters.", "free_energies": "All methods share the terms for nuclear motion: a rigid rotor with B3LYP-D4's unscaled harmonic vibrations, from differences of its forces, with Grimme's free-rotor entropy for modes under about 100 cm⁻¹. Small imaginary wavenumbers, which waters' nearly free turns often give, count as real. The terms include the spin's multiplicity and the symmetry number, which for a complex and its clusters is that of its donors on the nearest ideal polyhedron, halved if it's chiral and its ligand isn't. A linear complex has the whole molecule's, if that is larger. Other forms, conformers and orbital degeneracy aren't counted. Solutes are at 1 mol/L, and water is the pure liquid.", "stand_ins": "So it searched again, with a closed-shell element standing in for the centre, for the forms of [Fe(C₃H₄N₂)(H₂O)₅]³⁺, and for the forms of [Fe(C₃H₄N₂)₂(H₂O)₄]³⁺. DFT relaxed both results with the real element, and the second was taken if it was clearly lower or a new form.", "energies": "Final energies are single points by PySCF, in the def2-TZVPD basis with density fitting, in SMD's continuum of water at 25 °C, with SMD18's radii for Br and I and at least 2 Å for each metal. Elements past Kr have def2's scalar-relativistic core potentials, and there is no other relativity, no spin–orbit coupling and no counterpoise correction. The second continuum is C-PCM, with 1.2 times the van der Waals radii (1.32 Å for H, and at least 2.4 Å for metals) and no surface tensions. The values in a vacuum are on the same structures. There most ions with two or more negative charges don't bind their last electrons, which only the basis holds in. Open shells are unrestricted. Several fillings of the centre's open shell were tried where its levels lie close.", "water": "With outer waters, a water molecule's chemical potential is the step from (H₂O)₁₂ to (H₂O)₁₃, by the means of about 16 searches of each. Without them, it's that of one molecule in the continuum, at 55.34 mol/L.", "properties": "Charges, spins and Wiberg's bond orders are of ωB97M-V's orbitals in SMD, in intrinsic atomic orbitals that are built on the free atoms' Hartree–Fock orbitals. The frontier levels are that calculation's too, where the lowest empty one is often a diffuse state, and the dipole is about the centre of mass.", "tests": "Of 464 species that were searched again with twice the starts, 13 came out over 14 kJ/mol lower with outer waters, which is 2.5 powers of ten in a constant, and 13 as much higher. The largest fall was 25 kJ/mol. Of 925 searches of outer waters on ions that had several, 1 ended over 25 kJ/mol above their middle one, or the lower of two. Such a stray is left out, but wouldn't be noticed in a complex with a ligand, which nearly always has only one. In 189 reactions with no outer waters, ωB97M-V/def2-QZVPPD was 2.9 kJ/mol from the main method on average (4.2% of their free energies' mean size). In 189 reactions with no outer waters, ωB97M-V by Psi4 was 0.9 kJ/mol from the main method on average (1.3% of their free energies' mean size).", "runs": "The runs below include those on rival forms, whose warnings needn't apply to the forms that are used."}, "results": [{"model": "with 12 outer waters", "equation": "[Fe(C₃H₄N₂)(H₂O)₅]³⁺ + C₃H₄N₂ ⇌ [Fe(C₃H₄N₂)₂(H₂O)₄]³⁺ + H₂O", "known_error": "Against 553 binding constants that were measured, or follow from measured constants, ωB97M-V's values with 12 outer waters were 2.5 powers of ten off on average (50% of their mean size), with a mean error of +1.8. The other methods' average misses were: PBE0-D3(BJ) 3.3, r²SCAN-D4 2.9, CCSD(T) 2.5 (on 131). Between like-charged cases that differ only in the ion or the ligand, the 2741 changes were off by 67% of their measured mean size, and 92% of the 1754 of a power of ten or more had the right sign. Within one oxidation state, the 2708 changes were off by 67% of their measured mean size, and 92% of the 1736 of a power of ten or more had the right sign. The check of ωB97M-V, whose marks were 2 powers of ten, 50% and 85%, was missed. For the 270 with a ligand that we class, like this one, as binding by one donor, the mean error was +0.3, with a standard deviation of 1.9. For the 19 with this ion, the mean error was +2.4, with a standard deviation of 4.2. For the 24 with this ligand, the mean error was +1.0, with a standard deviation of 1.2. Too few have this case's charges to give an error for those.", "scatter": "Independent searches of one solute's outer waters scatter by about 6 kJ/mol, which here is a standard deviation of about 1.5 in the value.", "log₁₀ K of binding": {"ωB97M-V": 5.3, "PBE0-D3(BJ)": 5.0, "r²SCAN-D4": 4.2}, "agreement": "The 3 methods agree in sign, and span 1.1, or 21% of ωB97M-V's value. They share the structures and the model of the water, whose errors aren't in that spread."}, {"model": "with no outer waters", "equation": "[Fe(C₃H₄N₂)(H₂O)₅]³⁺ + C₃H₄N₂ ⇌ [Fe(C₃H₄N₂)₂(H₂O)₄]³⁺ + H₂O", "known_error": "Against 553 binding constants that were measured, or follow from measured constants, ωB97M-V's values with no outer waters were 9.3 powers of ten off on average (185% of their mean size), with a mean error of +9.3. The other methods' average misses were: PBE0-D3(BJ) 10.0, r²SCAN-D4 10.1, LC-ωPBE-D3(BJ) 10.4, CCSD(T) 9.1 (on 188). Between like-charged cases that differ only in the ion or the ligand, the 2741 changes were off by 121% of their measured mean size, and 93% of the 1754 of a power of ten or more had the right sign. Within one oxidation state, the 2708 changes were off by 120% of their measured mean size, and 93% of the 1736 of a power of ten or more had the right sign. The check of ωB97M-V, whose marks were 2 powers of ten, 50% and 85%, was missed. For the 270 with a ligand that we class, like this one, as binding by one donor, the mean error was +6.9, with a standard deviation of 5.1. For the 19 with this ion, the mean error was +18.2, with a standard deviation of 9.7. For the 24 with this ligand, the mean error was +1.2, with a standard deviation of 1.1. Too few have this case's charges to give an error for those.", "log₁₀ K of binding": {"ωB97M-V": 6.0, "PBE0-D3(BJ)": 6.6, "r²SCAN-D4": 5.8, "LC-ωPBE-D3(BJ)": 7.3}, "agreement": "The 4 methods agree in sign, and span 1.5, or 25% of ωB97M-V's value. They share the structures and the model of the water, whose errors aren't in that spread.", "in_another_continuum": {"ωB97M-V in C-PCM": 9.1}}], "free_energy's_parts_kJ_per_mol": {"ωB97M-V energy in a vacuum": -210.1, "ωB97M-V SMD solvation": 158.5, "B3LYP-D4 nuclear motion, with spin and symmetry": 17.5, "total with no outer waters": -34.1, "ωB97M-V change to the model with outer waters": 3.8, "total with 12 outer waters": -30.3}, "species": [{"species": "[Fe(C₃H₄N₂)(H₂O)₅]³⁺", "spin": "sextet", "spins_tried": ["sextet"], "ωB97M-V_⟨S²⟩": 8.754, "coordination_number": 6, "shape": "octahedral", "opposite_each_other": ["H₂O and H₂O", "H₂O and H₂O", "H₂O and ring N of C₃H₄N₂"], "bonds_to_the_centre": [{"donor": "ring N of C₃H₄N₂", "B3LYP-D4_lengths_Å": [2.022], "ωB97M-V_bond_orders": [0.36]}, {"donor": "H₂O", "B3LYP-D4_lengths_Å": [2.051, 2.051, 2.051, 2.052, 2.088], "ωB97M-V_bond_orders": [0.25, 0.26, 0.25, 0.25, 0.22]}], "ωB97M-V_charges_e": {"Fe": 1.99, "C₃H₄N₂": 0.25, "H₂O, on average": 0.15}, "ωB97M-V_spin_on_the_centre": 4.4, "the_ligands'_movable_protons_are_on": {"ring N": 1}, "most_positive_proton": {"on": "O", "ωB97M-V_charge_e": 0.457, "B3LYP-D4_bond_length_Å": 0.974}, "ωB97M-V_levels_eV": {"highest filled": -9.725, "lowest empty": -2.534}, "ωB97M-V_dipole_D": 10.14, "ωB97M-V_SMD_solvation_energy_kJ_per_mol": -1771.1, "B3LYP-D4_zero_point_energy_kJ_per_mol": 518.4, "symmetry_number": 4, "searched": {"relaxations by the learned potential": 704, "constitutions ranked by DFT": 27, "forms that DFT began to relax": 15}, "its_clusters_with_outer_waters": [{"hydrogen_bonds_given_to_the_outer_waters": 10, "hydrogen_bonds_taken_from_them": 1, "ωB97M-V_charge_on_them_e": 0.86, "B3LYP-D4_bonds_to_the_centre_Å": {"ring N of C₃H₄N₂": [2.081], "H₂O": [2.026, 2.032, 2.043, 2.061, 2.065]}, "ωB97M-V_chemical_potential_less_that_with_no_outer_waters_kJ_per_mol": -85.6}]}, {"species": "C₃H₄N₂", "spin": "singlet", "the_ligands'_movable_protons_are_on": {"ring N": 1}, "most_positive_proton": {"on": "N", "ωB97M-V_charge_e": 0.364, "B3LYP-D4_bond_length_Å": 1.018}, "ωB97M-V_most_negative_donor's_charge_e": -0.49, "ωB97M-V_levels_eV": {"highest filled": -8.855, "lowest empty": 1.302}, "ωB97M-V_dipole_D": 5.42, "ωB97M-V_SMD_solvation_energy_kJ_per_mol": -39.2, "B3LYP-D4_zero_point_energy_kJ_per_mol": 186.9, "symmetry_number": 1, "searched": {"relaxations by the learned potential": 132, "constitutions ranked by DFT": 1, "forms that DFT began to relax": 1}, "its_clusters_with_outer_waters": [{"hydrogen_bonds_given_to_the_outer_waters": 1, "hydrogen_bonds_taken_from_them": 1, "ωB97M-V_charge_on_them_e": -0.06, "ωB97M-V_chemical_potential_less_that_with_no_outer_waters_kJ_per_mol": 12.3}, {"hydrogen_bonds_given_to_the_outer_waters": 1, "hydrogen_bonds_taken_from_them": 2, "ωB97M-V_charge_on_them_e": -0.07, "ωB97M-V_chemical_potential_less_that_with_no_outer_waters_kJ_per_mol": 14.3}, {"hydrogen_bonds_given_to_the_outer_waters": 1, "hydrogen_bonds_taken_from_them": 2, "ωB97M-V_charge_on_them_e": -0.08, "ωB97M-V_chemical_potential_less_that_with_no_outer_waters_kJ_per_mol": 11.4}]}, {"species": "[Fe(C₃H₄N₂)₂(H₂O)₄]³⁺", "spin": "sextet", "spins_tried": ["sextet"], "ωB97M-V_⟨S²⟩": 8.754, "coordination_number": 6, "shape": "octahedral", "opposite_each_other": ["H₂O and H₂O", "H₂O and ring N of C₃H₄N₂", "H₂O and ring N of C₃H₄N₂"], "bonds_to_the_centre": [{"donor": "ring N of C₃H₄N₂", "B3LYP-D4_lengths_Å": [2.038, 2.039], "ωB97M-V_bond_orders": [0.34, 0.34]}, {"donor": "H₂O", "B3LYP-D4_lengths_Å": [2.065, 2.067, 2.096, 2.105], "ωB97M-V_bond_orders": [0.24, 0.24, 0.21, 0.2]}], "ωB97M-V_charges_e": {"Fe": 1.96, "C₃H₄N₂, on average": 0.24, "H₂O, on average": 0.14}, "ωB97M-V_spin_on_the_centre": 4.38, "the_ligands'_movable_protons_are_on": {"ring N": 2}, "most_positive_proton": {"on": "O", "ωB97M-V_charge_e": 0.455, "B3LYP-D4_bond_length_Å": 0.973}, "ωB97M-V_levels_eV": {"highest filled": -9.631, "lowest empty": -2.324}, "ωB97M-V_dipole_D": 11.46, "ωB97M-V_SMD_solvation_energy_kJ_per_mol": -1620.9, "B3LYP-D4_zero_point_energy_kJ_per_mol": 645.8, "symmetry_number": 2, "searched": {"relaxations by the learned potential": 880, "constitutions ranked by DFT": 31, "forms that DFT began to relax": 17}, "B3LYP-D4_harmonic_wavenumbers_cm⁻¹": "23 42 48 52 86 91 111 129 138 143 153 159 168 174 184 187 195 205 212 246 260 308 323 327 340 383 385 416 418 615 619 623 625 637 640 650 655 695 702 767 769 878 880 900 902 926 927 962 964 1070 1072 1100 1108 1135 1137 1198 1201 1275 1278 1349 1351 1461 1463 1522 1532 1566 1567 1577 1578 1584 1586 3284 3284 3295 3296 3301 3302 3582 3582 3716 3717 3724 3728 3796 3798 3806 3807", "B3LYP-D4_atoms_Å": "Fe 0.000 0.000 0.000; C 2.654 3.283 0.117; C 2.196 2.117 -0.431; N 1.116 1.675 0.320; C 0.928 2.564 1.303; N 1.839 3.538 1.202; H 3.471 3.943 -0.162; H 2.558 1.573 -1.298; H 0.159 2.514 2.069; C 1.850 -0.924 -3.681; C 0.872 -0.328 -2.934; N 1.092 -0.637 -1.600; C 2.184 -1.408 -1.547; N 2.658 -1.594 -2.784; H 2.042 -0.933 -4.751; H 0.039 0.294 -3.248; H 2.629 -1.823 -0.646; O -1.209 -1.702 -0.271; O 1.128 -1.119 1.322; O -1.251 0.421 1.628; O -1.338 1.054 -1.169; H 1.914 4.337 1.832; H 3.485 -2.144 -3.017; H -2.104 -1.698 0.110; H -1.279 -2.104 -1.154; H 1.539 -0.683 2.088; H 0.752 -1.959 1.638; H -1.258 -0.201 2.375; H -2.177 0.654 1.444; H -1.482 2.001 -0.998; H -2.209 0.656 -1.341", "its_clusters_with_outer_waters": [{"hydrogen_bonds_given_to_the_outer_waters": 9, "hydrogen_bonds_taken_from_them": 1, "ωB97M-V_charge_on_them_e": 0.77, "B3LYP-D4_bonds_to_the_centre_Å": {"ring N of C₃H₄N₂": [2.084, 2.084], "H₂O": [2.015, 2.043, 2.056, 2.083]}, "ωB97M-V_chemical_potential_less_that_with_no_outer_waters_kJ_per_mol": -78.2}], "the_first_cluster's_B3LYP-D4_atoms_Å": "Fe 0.000 0.000 0.000; C 2.583 3.398 -0.204; C 2.213 2.132 -0.577; N 1.091 1.770 0.146; C 0.788 2.795 0.940; N 1.669 3.790 0.751; H 3.398 4.040 -0.524; H 2.666 1.468 -1.306; H -0.043 2.836 1.639; C 1.652 -0.965 -3.816; C 0.792 -0.270 -3.004; N 1.043 -0.629 -1.691; C 2.035 -1.521 -1.716; N 2.423 -1.744 -2.980; H 1.783 -0.969 -4.894; H 0.024 0.451 -3.263; H 2.474 -2.002 -0.847; O -1.031 -1.805 -0.132; O 1.408 -0.861 1.203; O -1.139 0.431 1.656; O -1.327 0.997 -1.143; H 1.660 4.683 1.241; H 3.178 -2.394 -3.274; H -1.926 -1.878 0.310; H -1.126 -2.190 -1.044; H 1.861 -0.303 1.912; H 1.166 -1.736 1.592; H -1.077 -0.220 2.409; H -2.114 0.581 1.495; H -1.131 1.919 -1.473; H -2.291 0.785 -1.306; O -0.925 -1.357 3.644; H -1.756 -1.649 4.050; H -0.552 -2.146 3.184; O 0.254 -3.177 1.981; H 0.596 -4.083 2.033; H -0.249 -3.107 1.145; O -3.444 -2.049 0.948; H -3.535 -2.613 1.731; H -3.683 -1.131 1.226; O 4.461 -3.492 -3.846; H 4.339 -4.416 -3.573; H 5.348 -3.260 -3.530; O -3.887 0.497 -1.508; H -4.023 -0.469 -1.715; H -4.340 1.002 -2.199; O -1.421 -2.783 -2.609; H -1.167 -3.704 -2.775; H -0.941 -2.259 -3.272; O -3.756 0.622 1.240; H -4.366 1.190 1.769; H -3.967 0.757 0.289; O -4.077 -2.174 -1.790; H -3.961 -2.307 -0.826; H -3.211 -2.429 -2.172; O 0.911 0.084 5.123; H 0.454 0.866 5.467; H 0.213 -0.440 4.662; O 2.544 0.623 3.028; H 3.439 0.329 3.256; H 1.999 0.471 3.846; O -5.445 2.207 2.704; H -6.025 1.716 3.308; H -4.976 2.836 3.276; O -0.779 3.430 -2.071; H 0.184 3.544 -2.121; H -1.075 4.123 -1.459"}], "run_times": ["a search by a learned potential (OrbMol-v2, with a cheap continuum), with single points by B3LYP-D4 in C-PCM water in PySCF, 3 runs (3 to 28 atoms): 18 to 643 s each on 8 vCPUs (AMD EPYC).", "relaxation of the likeliest forms by B3LYP-D4 in C-PCM water, in PySCF, 5 runs (25 to 34 atoms): 179 to 2,186 s each on 16 vCPUs (AMD EPYC, Intel Xeon).", "a search by a learned potential (OrbMol-v2, with a cheap continuum), with single points and forces by B3LYP-D4 in C-PCM water in PySCF, 2 runs (28 atoms): 973 to 1,299 s each on 8 vCPUs (AMD EPYC).", "a search by a learned potential (OrbMol-v2, with a cheap continuum and a closed-shell stand-in for the centre), with single points and forces by B3LYP-D4 in C-PCM water in PySCF (25 atoms): 548 s on 8 vCPUs (AMD EPYC).", "relaxation of the likeliest forms by B3LYP-D4 in C-PCM water, in PySCF, 2 runs (3 to 9 atoms): 17 to 33 s each on 4 vCPUs (AMD EPYC).", "vibrations by B3LYP-D4 in C-PCM water, in PySCF, 2 runs (3 to 9 atoms): 5 to 77 s each on 4 vCPUs (AMD EPYC).", "def2-TZVPD single points in PySCF, in four functionals in SMD water, and in ωB97M-V also in C-PCM and a vacuum, 6 runs (3 to 28 atoms): 11 to 2,312 s each on 4 vCPUs (AMD EPYC).", "vibrations by B3LYP-D4 in C-PCM water, in PySCF (25 atoms): 738 s on 16 vCPUs (AMD EPYC).", "a search of outer waters by a learned potential (OrbMol-v2, with a cheap continuum), 5 runs (45 to 67 atoms): 758 to 1,838 s each on 32 vCPUs (AMD EPYC, Intel Xeon).", "relaxation with outer waters by B3LYP-D4 in C-PCM water, in PySCF, 2 runs (61 to 67 atoms): 2,282 to 2,452 s each on 32 vCPUs (AMD EPYC).", "vibrations with outer waters by B3LYP-D4 in C-PCM water, in PySCF, 14 runs (45 to 67 atoms): 1,220 to 3,594 s each on 32 vCPUs (AMD EPYC, Intel Xeon).", "def2-TZVPD single points in PySCF, in three functionals in SMD water, 2 runs (61 to 67 atoms): 1,322 to 2,108 s each on 32 vCPUs (AMD EPYC, Intel Xeon).", "relaxation with outer waters by B3LYP-D4 in C-PCM water, in PySCF, 3 runs (45 atoms): 362 to 389 s each on 16 vCPUs (AMD EPYC, Intel Xeon).", "def2-TZVPD single points in PySCF, in three functionals in SMD water, 3 runs (45 atoms): 519 to 800 s each on 16 vCPUs (AMD EPYC, Intel Xeon).", "a search by a learned potential (OrbMol-v2, with a cheap continuum), with single points by B3LYP-D4 in C-PCM water in PySCF (34 atoms): 690 s on 16 vCPUs (AMD EPYC).", "a search by a learned potential (OrbMol-v2, with a cheap continuum), with single points and forces by B3LYP-D4 in C-PCM water in PySCF, 2 runs (34 atoms): 1,340 to 1,436 s each on 16 vCPUs (AMD EPYC).", "a search by a learned potential (OrbMol-v2, with a cheap continuum and a closed-shell stand-in for the centre), with single points and forces by B3LYP-D4 in C-PCM water in PySCF (31 atoms): 786 s on 16 vCPUs (AMD EPYC).", "def2-TZVPD single points in PySCF, in four functionals in SMD water, and in ωB97M-V also in C-PCM and a vacuum, 4 runs (31 to 34 atoms): 1,426 to 1,822 s each on 8 vCPUs (AMD EPYC).", "vibrations by B3LYP-D4 in C-PCM water, in PySCF (31 atoms): 1,285 s on 32 vCPUs (AMD EPYC)."]}